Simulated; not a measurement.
{"formula": "Ca3Ga11", "space_group": "Immm", "property": "orbital make-up of the electronic states", "method": {"name": "r²SCAN, with Löwdin's projections of the states", "program": "our DFT code", "known_error": "In our tests on 61 crystals, our DFT code and VASP agreed within 0.05 eV on a centre and 1 point on a share nine times in ten, but another choice of orbitals often changes a share by 10 to 60% of itself, and typically moves a centre by 0.1 eV, or by 0.3 for an early metal's d and 0.7 for a metal's p."}, "notes": ["Our DFT code projects the states on free atoms' orbitals, made orthogonal by Löwdin's method, and our own script averages over energy, so counts and shares are approximate.", "A shell's centre is the mean energy of the middle 80% of its filled states, over all its element's atoms, and its marks are the means around their 10% and 90% points. Its count includes its share of the bonds, so a formally empty shell has one too.", "Energies are from the Fermi level, and states are counted down to −17 eV. A shell may have gaps between its marks, so its centre is a mean and needn't be a level. Weight in a distant band can pull a mark far out, and the centre too.", "Densities of states are of both spins, and are converged to about 5%, except beside narrow peaks and in dips. Those at the Fermi level are averaged over about 0.1 eV, so beside a steep edge they take in its tail.", "The rest of the states lies in shells that aren't named, such as most elements' outer s, or in no orbital, as between the atoms. Most metals' empty p shells aren't projected on, so their neighbours' counts and shares take in part of that weight.", "The empty d shell of Ca is projected on for the shares, and not for the counts.", "The d shell of Ca is wide enough to take in part of the neighbours' states, so its weight at the Fermi level can be too high."], "values": {"filled_shells": {"Ga 4s": {"electrons_per_atom": 1.1, "centre_eV": -6.34, "lower_mark_eV": -10.0, "upper_mark_eV": -1.6}, "Ga 4p": {"electrons_per_atom": 2.2, "centre_eV": -3.58, "lower_mark_eV": -8.4, "upper_mark_eV": -0.8}}, "states_at_the_fermi_level_per_eV_per_atom": 0.33, "mean_states_per_eV_per_atom_in_ranges_from_the_fermi_level": {"−1.5 to 0 eV": 0.33, "−0.3 to 0 eV": 0.32, "0 to 0.3 eV": 0.31, "0 to 1.5 eV": 0.33}, "shares_at_the_fermi_level_percent": {"Ga 4p": 58, "Ga 4s": 19, "Ca 3d": 19, "the rest": 4}, "states_at_the_fermi_level_per_eV_per_atom_of_its_element": {"Ca 3d": 0.3, "Ga 4s": 0.082, "Ga 4p": 0.25}}, "structure": {"cell": {"a": 4.319, "b": 9.914, "c": 12.84}, "sites": [["Ca", "2a", 0, 0, 0], ["Ca", "4i", 0, 0, 0.3161], ["Ga", "2d", 0.5, 0, 0.5], ["Ga", "4h", 0, 0.2076, 0.5], ["Ga", "8l", 0, 0.2735, 0.1493], ["Ga", "8l", 0, 0.3728, 0.34]], "relaxed_in": "r²SCAN", "starting_structure": "a calculated one from the Alexandria database"}, "ground_state": {"method": "r²SCAN", "program": "our DFT code", "energy_above_hull_meV_per_atom": 48, "magnetic_order": "none"}, "notes_on_the_results": {"notes": ["Within 1.5 eV of the Fermi level the density of states, per eV and atom and averaged over about 0.1 eV, is highest (0.47) at the upper end of that range. Within 1.5 eV of the Fermi level it is lowest (0.25) at +0.60 eV."]}, "run_times": {"this_property": ["Our DFT code, r²SCAN single point with density of states, 2 runs (14 atoms, 9×9×9 k-mesh, 17×17×17 k-mesh for the density of states): 2.1 min each on 16 vCPUs (AMD EPYC).", "Of these, the runs added for the analysis of the shells (methods run: r²SCAN) used 34 vCPU-minutes.", "Of these, the runs added for the analysis of the Fermi level (methods run: r²SCAN) used 34 vCPU-minutes.", "A calculation may also rest on runs that weren't added for it."]}}